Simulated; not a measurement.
{"material": "amorphous SiO₂/largely crystalline HfO₂ with an oxide layer of 75% Zr and 25% Pm", "family": "dipole layers between amorphous silica and largely crystalline hafnia", "design": {"dopant": "Zr", "codopant": "Pm", "share": 25}, "added_cations_1e14_per_cm2": {"Pm": 1.81, "Zr": 5.44}, "method": "Learned potentials made this structure. NEP89 quenched the two films, and PET-MAD relaxed them, and then, with every mass set to 25 u, melted the middle of the stack at 5000 K, held it at 3200 K for 4.5 ps, cooled it to 1400 K in 9 ps and then to 100 K, and relaxed it. r²SCAN in our DFT code at 500 eV (PAW, Γ point, dipole correction) then relaxed it for up to 12 steps, towards 0.12 eV/Å. Atoms tagged 0 stayed where the potentials put them, and those tagged 2 moved as one body. The undoped stacks' and crystalline oxides' values were calculated beforehand in our DFT code, with the same PAW files. A threshold shift is the vacuum step of a blank, which is the same stack with a layer of HfO₂, less this stack's. The learned potential is poor for open 4f shells, so it melted La in place of Pm, and only the DFT relaxation tells the two apart. There Pm is trivalent, with its 4f electrons held in the core, so their levels are left out of the gap.", "check_against_measurements": "This method missed its check: for six elements, differences between mean shifts were 0.32 V off, where 0.25 was allowed and predicting no change gives 0.44. That supports a large change's direction, and not its size. The other quantities are unchecked. No measured shift was compared for Pm. No measured shift was compared for Zr.", "limits": "There is no silicon channel, gate metal or fixed charge, and the layer was put at the interface by hand. The potentials have no explicit long-range electrostatics. PET-MAD's energies favour large dipoles more than r²SCAN's do, so it probably exaggerates differences between layers. The slab's free faces can set its gap. The melt's height is fixed by an assumed volume for each oxide, which the added thickness mostly repeats.", "note": "This is one small glass. Its step scatters from glass to glass by 0.6 to 1.2 V, depending on the layer, so only the mean of many is a prediction. A state's shares are as our DFT code divides it among the atoms, and another division would give other shares.", "caution": "Some of these results are doubtful; see the notes after them.", "zero_of_the_shifts": "The blank only adds HfO₂ to HfO₂, which should shift nothing, yet its vacuum step lies 0.26 ± 0.05 V from that of the stack with no layer, for an unknown cause. So the zero of these shifts is unsure by about that much, and those from the blank were mostly more negative than the measured ones. This layer's mean shift is negative from the blank and positive from the stack with no layer, so the calculation doesn't show which way it moves a threshold.", "threshold_shift_of_all_cells_V": {"mean": -0.224, "standard_error": 0.069, "cells": 126, "mean_from_the_stack_with_no_layer": 0.037}, "r2SCAN": {"vacuum_step_hafnia_less_silica_eV": -1.196, "slab_gap_eV": 4.103, "highest_filled_state_shares": {"Si": 0.0, "O": 0.95, "Hf": 0.05, "Zr": 0.01, "Pm": 0.0}, "lowest_empty_state_shares": {"Si": 0.01, "O": 0.38, "Hf": 0.09, "Zr": 0.49, "Pm": 0.03}, "threshold_shift_V": -0.409, "largest_force_left_eV_per_angstrom": 0.137, "dopants": {"Pm": {"effective_coordination_number": 4.9, "oxygen_bond_angstrom": 2.362, "share_of_its_oxygens_on_Si": 0.6, "share_of_its_oxygens_on_Hf": 0.2}, "Zr": {"effective_coordination_number": 5.91, "oxygen_bond_angstrom": 2.108, "share_of_its_oxygens_on_Si": 0.14, "share_of_its_oxygens_on_Hf": 0.82}}, "Si_O_Si_bridges": 43, "oxygens_on_one_Si": 10, "O_O_bonds": 0}, "structure_from_the_learned_potentials": {"cell_angstrom": [10.5, 10.5, 29.0], "elements": "Si Si O O Si O O Si O Si Si Si O O O O Si Si O O O O Si O O O O O Si O Si O O O O O Si O Si O Si O O O O O O O O O Si O Si Si Si Si O Si O O O O O Si Si O O O O O O Si O Hf O Hf O O O O O O O O O Hf O Hf Hf O O O O O O Hf Hf O Hf Hf O O O O O O Hf Hf O Hf Hf Hf O O Hf O Hf O O Hf O Hf O O Hf Hf O Hf O O O O O O Hf O O O O Hf O Hf O O O O O Zr O O O Zr O O O O Zr O Zr Pm Zr O O Pm Zr O O", "tags": "01100001000110100010110101011010010101101011100000010111000111101101010122212111112121121221121211112112222111212221222222221211222111221122111111111111111111111111111", "positions_angstrom": [[4.136, 7.156, 6.214], [6.941, 9.792, 11.976], [8.049, 4.269, 11.029], [8.192, 3.64, 8.532], [0.783, 10.255, 5.866], [3.46, 0.611, 8.898], [5.888, 6.121, 8.432], [5.302, 7.118, 11.868], [10.328, 5.417, 7.81], [1.398, 2.364, 6.359], [1.23, 7.497, 5.785], [7.879, 5.409, 12.172], [8.034, 9.207, 10.918], [1.045, 3.868, 5.935], [2.368, 2.675, 9.715], [9.166, 0.664, 8.731], [3.33, 0.616, 7.29], [4.938, 7.411, 8.829], [6.292, 5.849, 12.107], [4.761, 0.127, 6.751], [4.835, 2.482, 12.979], [1.657, 4.086, 16.345], [5.347, 4.935, 7.41], [3.385, 0.854, 11.455], [4.253, 4.158, 8.319], [3.783, 9.351, 15.278], [7.31, 9.97, 6.967], [1.442, 6.628, 9.719], [9.206, 8.045, 10.885], [4.71, 5.647, 6.095], [9.131, 3.831, 9.925], [0.608, 2.029, 7.74], [0.932, 1.259, 5.23], [1.061, 0.5, 9.965], [3.703, 7.352, 7.772], [2.98, 4.781, 10.669], [5.804, 9.42, 7.035], [4.873, 2.78, 10.422], [8.647, 3.566, 14.686], [8.168, 1.87, 6.585], [10.49, 1.423, 9.148], [9.794, 10.191, 6.462], [6.525, 8.082, 15.397], [6.069, 0.561, 11.42], [4.131, 6.942, 12.953], [0.265, 6.257, 5.341], [1.03, 7.616, 7.414], [5.348, 8.243, 5.967], [2.071, 10.156, 6.884], [5.714, 8.797, 8.539], [7.937, 3.423, 6.958], [9.879, 2.437, 10.222], [8.584, 0.428, 7.209], [2.547, 1.106, 10.096], [3.684, 3.64, 9.729], [1.398, 5.385, 10.782], [6.418, 3.913, 6.782], [10.377, 4.962, 6.248], [2.784, 7.264, 5.357], [4.605, 7.27, 10.399], [7.539, 10.174, 13.43], [1.407, 5.72, 12.346], [8.326, 4.79, 13.609], [0.256, 6.779, 8.579], [4.874, 1.649, 11.636], [10.472, 4.752, 10.26], [2.973, 2.084, 6.661], [9.504, 7.525, 9.326], [0.846, 8.879, 5.015], [9.404, 4.019, 16.061], [8.918, 4.305, 6.004], [6.062, 2.308, 16.014], [3.355, 0.45, 23.921], [9.975, 7.447, 22.458], [5.841, 2.198, 22.158], [8.153, 5.738, 19.825], [5.839, 5.697, 22.165], [4.431, 7.476, 20.157], [4.128, 7.279, 17.029], [7.095, 3.872, 19.901], [1.844, 0.46, 20.028], [1.682, 9.231, 18.202], [0.59, 9.196, 22.165], [0.966, 7.344, 16.727], [0.587, 5.698, 22.171], [1.975, 9.028, 15.998], [9.622, 4.003, 20.17], [2.062, 2.198, 23.55], [7.416, 9.851, 15.361], [8.603, 3.946, 23.926], [8.564, 2.203, 21.962], [9.66, 9.223, 18.401], [9.664, 0.507, 20.3], [3.317, 2.205, 21.966], [1.882, 7.447, 20.024], [9.974, 3.947, 22.455], [2.881, 2.246, 19.939], [1.478, 2.419, 18.307], [0.35, 7.448, 18.664], [8.434, 2.316, 19.889], [5.84, 9.196, 22.162], [6.44, 5.782, 18.338], [9.605, 7.432, 20.336], [3.315, 9.195, 21.969], [3.353, 3.947, 23.924], [8.561, 5.696, 21.969], [2.061, 5.696, 23.554], [5.607, 7.67, 18.498], [1.31, 5.546, 18.448], [8.245, 9.267, 19.806], [2.061, 9.196, 23.553], [3.024, 9.206, 19.844], [8.604, 0.45, 23.916], [8.602, 7.447, 23.928], [7.31, 9.196, 23.55], [7.135, 7.558, 19.984], [9.978, 0.448, 22.449], [6.162, 3.946, 23.976], [3.312, 5.696, 21.968], [7.312, 2.198, 23.546], [3.352, 7.446, 23.923], [4.728, 0.448, 22.451], [6.164, 0.449, 23.976], [0.912, 3.946, 23.982], [2.786, 5.516, 19.938], [7.31, 5.696, 23.553], [4.354, 9.434, 18.347], [10.419, 4.044, 17.804], [0.915, 0.448, 23.976], [0.912, 7.449, 23.985], [6.162, 7.448, 23.978], [9.35, 5.824, 18.243], [7.149, 0.659, 19.8], [9.214, 0.02, 15.754], [4.724, 3.947, 22.45], [8.564, 9.193, 21.968], [1.883, 3.887, 20.432], [3.751, 5.029, 18.185], [0.59, 2.199, 22.162], [4.725, 7.445, 22.452], [4.066, 2.063, 18.246], [5.483, 4.049, 18.618], [9.499, 2.147, 18.195], [4.444, 3.889, 20.335], [4.532, 2.779, 15.749], [2.395, 7.29, 14.867], [9.52, 2.386, 13.994], [0.22, 0.944, 14.734], [8.677, 6.751, 11.757], [4.442, 0.491, 20.322], [1.017, 9.649, 14.289], [2.551, 5.926, 16.603], [6.481, 2.585, 17.6], [4.059, 5.429, 15.221], [5.931, 8.548, 12.256], [1.962, 2.154, 14.575], [4.615, 7.528, 15.007], [7.156, 2.957, 15.049], [0.403, 0.478, 18.56], [1.852, 8.042, 12.677], [5.587, 0.514, 18.53], [0.027, 8.583, 11.577], [6.864, 9.285, 18.126], [3.357, 4.066, 13.592], [2.632, 2.314, 16.502], [1.318, 0.603, 16.522], [6.103, 0.664, 16.128]]}, "structure_after_r2SCAN": {"cell_angstrom": [10.5, 10.5, 29.0], "elements": "Si Si O O Si O O Si O Si Si Si O O O O Si Si O O O O Si O O O O O Si O Si O O O O O Si O Si O Si O O O O O O O O O Si O Si Si Si Si O Si O O O O O Si Si O O O O O O Si O Hf O Hf O O O O O O O O O Hf O Hf Hf O O O O O O Hf Hf O Hf Hf O O O O O O Hf Hf O Hf Hf Hf O O Hf O Hf O O Hf O Hf O O Hf Hf O Hf O O O O O O Hf O O O O Hf O Hf O O O O O Zr O O O Zr O O O O Zr O Zr Pm Zr O O Pm Zr O O", "tags": "01100001000110100010110101011010010101101011100000010111000111101101010122212111112121121221121211112112222111212221222222221211222111221122111111111111111111111111111", "positions_angstrom": [[4.136, 7.156, 6.214], [6.839, 9.825, 12.112], [7.961, 4.287, 10.999], [8.192, 3.64, 8.532], [0.783, 10.255, 5.866], [3.46, 0.611, 8.898], [5.888, 6.121, 8.432], [5.125, 7.179, 11.827], [10.328, 5.417, 7.81], [1.398, 2.364, 6.359], [1.23, 7.497, 5.785], [7.656, 5.53, 11.997], [7.924, 9.354, 10.973], [1.045, 3.868, 5.935], [2.347, 2.697, 9.67], [9.166, 0.664, 8.731], [3.33, 0.616, 7.29], [4.938, 7.411, 8.829], [6.041, 5.848, 11.956], [4.761, 0.127, 6.751], [4.56, 2.689, 12.952], [1.118, 4.588, 16.122], [5.347, 4.935, 7.41], [3.311, 0.862, 11.457], [4.253, 4.158, 8.319], [3.426, 9.628, 14.628], [7.31, 9.97, 6.967], [1.442, 6.644, 9.7], [9.056, 8.145, 10.774], [4.71, 5.647, 6.095], [9.098, 3.865, 9.94], [0.608, 2.029, 7.74], [0.932, 1.259, 5.23], [1.042, 0.524, 9.965], [3.703, 7.352, 7.772], [2.927, 4.767, 10.721], [5.804, 9.42, 7.035], [4.832, 2.758, 10.412], [8.287, 3.983, 14.58], [8.168, 1.87, 6.585], [10.475, 1.45, 9.146], [9.794, 10.191, 6.462], [5.964, 8.456, 15.846], [5.964, 0.635, 11.652], [3.888, 7.051, 12.835], [0.265, 6.257, 5.341], [1.03, 7.616, 7.414], [5.348, 8.243, 5.967], [2.071, 10.156, 6.884], [5.714, 8.797, 8.539], [7.937, 3.423, 6.958], [9.874, 2.479, 10.22], [8.584, 0.428, 7.209], [2.531, 1.135, 10.073], [3.665, 3.655, 9.738], [1.356, 5.46, 10.812], [6.418, 3.913, 6.782], [10.377, 4.962, 6.248], [2.784, 7.264, 5.357], [4.486, 7.356, 10.354], [7.371, 10.074, 13.62], [1.391, 5.89, 12.343], [8.127, 5.196, 13.493], [0.256, 6.779, 8.579], [4.751, 1.727, 11.717], [10.413, 4.823, 10.313], [2.973, 2.084, 6.661], [9.49, 7.606, 9.241], [0.846, 8.879, 5.015], [8.929, 4.52, 15.956], [8.918, 4.305, 6.004], [5.648, 2.763, 15.724], [2.865, 1.071, 23.632], [9.485, 8.069, 22.168], [5.351, 2.82, 21.868], [7.628, 6.368, 19.507], [5.349, 6.319, 21.876], [3.949, 8.093, 19.765], [3.4, 7.982, 16.766], [6.624, 4.471, 19.552], [1.376, 1.032, 19.716], [1.25, 9.749, 17.949], [0.1, 9.818, 21.876], [0.484, 7.929, 16.432], [0.098, 6.32, 21.882], [1.745, 9.446, 15.803], [9.147, 4.59, 19.847], [1.572, 2.82, 23.26], [7.134, 10.206, 15.604], [8.114, 4.568, 23.637], [8.074, 2.825, 21.673], [9.205, 9.786, 18.143], [9.203, 1.094, 20.019], [2.827, 2.826, 21.676], [1.379, 8.043, 19.802], [9.485, 4.569, 22.165], [2.354, 2.853, 19.674], [0.97, 2.98, 18.056], [-0.117, 8.028, 18.396], [7.943, 2.898, 19.608], [5.35, 9.818, 21.873], [5.91, 6.381, 18.032], [9.09, 8.052, 20.059], [2.826, 9.817, 21.68], [2.863, 4.569, 23.635], [8.072, 6.318, 21.68], [1.571, 6.318, 23.265], [5.216, 8.34, 17.986], [0.83, 6.145, 18.193], [7.805, 9.887, 19.551], [1.571, 9.818, 23.264], [2.599, 9.752, 19.534], [8.114, 1.072, 23.627], [8.112, 8.069, 23.638], [6.82, 9.818, 23.261], [6.631, 8.221, 19.551], [9.488, 1.07, 22.16], [5.672, 4.568, 23.686], [2.822, 6.318, 21.678], [6.822, 2.82, 23.257], [2.862, 8.068, 23.633], [4.238, 1.07, 22.162], [5.675, 1.071, 23.686], [0.422, 4.568, 23.692], [2.339, 6.154, 19.652], [6.82, 6.318, 23.263], [3.94, 10.096, 17.984], [9.953, 4.586, 17.659], [0.425, 1.07, 23.686], [0.422, 8.071, 23.696], [5.672, 8.07, 23.689], [8.86, 6.447, 17.985], [6.658, 1.256, 19.636], [8.931, 0.55, 15.751], [4.234, 4.569, 22.161], [8.074, 9.815, 21.678], [1.414, 4.519, 20.15], [3.259, 5.608, 17.892], [0.1, 2.821, 21.873], [4.235, 8.067, 22.162], [3.579, 2.699, 18.019], [4.986, 4.63, 18.3], [9.014, 2.668, 17.948], [3.987, 4.533, 20.043], [4.109, 3.24, 15.512], [1.995, 7.627, 14.642], [9.129, 2.764, 13.931], [-0.102, 1.332, 14.547], [8.358, 6.858, 11.466], [3.958, 1.079, 20.044], [0.726, 10.051, 14.088], [2.003, 6.399, 16.341], [5.987, 3.043, 17.343], [3.674, 5.832, 15.16], [5.836, 8.54, 12.31], [1.595, 2.682, 14.334], [4.257, 7.842, 14.828], [6.729, 3.523, 14.838], [-0.06, 1.026, 18.254], [1.707, 8.366, 12.602], [5.121, 1.176, 18.336], [-0.129, 8.583, 11.52], [6.519, 10.052, 17.788], [3.166, 4.416, 13.439], [2.186, 2.882, 16.268], [1.085, 1.08, 16.286], [5.768, 1.139, 15.735]]}, "notes_on_the_results": {"known_limit": "Where our DFT code holds a lanthanide's 4f shell in the core, it uses pslibrary's PAW files with an added f projector. That projector was set by agreement with VASP, so a repeat in VASP isn't wholly independent. "}, "run_times": ["melt and quench of 2 cells with the learned potential PET-MAD, 64 runs (167 atoms): 2,367 to 5,759 s each on 4 vCPUs (AMD EPYC, Intel Xeon).", "r²SCAN relaxation in our DFT code, 127 runs (167 atoms): 127 to 958 s each on 16 vCPUs (AMD EPYC, Intel Xeon).", "HSE06 single point in our DFT code, 4 runs (167 atoms): 510 to 1,216 s each on 16 vCPUs (AMD EPYC, Intel Xeon)."]}